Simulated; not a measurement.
{"formula": "RbMn(SeO4)2", "space_group": "P-1", "property": "magnetic ground state among collinear orders", "method": {"name": "r²SCAN", "program": "dft", "known_error": "On insulators without a U in our tests, it told rightly whether a magnet has a net moment or is an antiferromagnet in 124 of 135, missed measured ordered moments by 0.4 μB on average, and gave an order to 9 of 22 that really have none. Its competing phases and elements may have used any of our builds. Put on one zero, their energies agreed within 0.13 meV per atom in nine of ten, but about one magnetic run in fifty ended in another state."}, "notes": ["The moments are spins alone, and a site's is that within a sphere whose radius is about 0.4 of its atom's shortest bond.", "A label such as O3 counts that element's sites, in the structure's order."], "caution": "Some of these results are doubtful; see the notes after them.", "values": {"magnetic_order": "antiferromagnetic", "kind_of_order_is_decided_in_this_method": true, "net_moment_μB_per_formula_unit": 0.0, "site_moments_μB": {"Mn": [3.28, -3.28], "O3": [0.04, -0.04]}, "list_of_orders": [{"order": "the ground state's order (spins opposed in all of the Mn–Mn pairs at 4.85 Å, all at 5.04 Å and all at 8.32 Å)", "energy_meV_per_magnetic_atom": -2.2}, {"order": "spins opposed in all of the Mn–Mn pairs at 4.85 Å, all at 5.04 Å and none at 8.32 Å", "energy_meV_per_magnetic_atom": -2.2}, {"order": "spins opposed in none of the Mn–Mn pairs at 4.85 Å, none at 5.04 Å and all at 8.32 Å", "energy_meV_per_magnetic_atom": 0.0}, {"order": "parallel spins", "energy_meV_per_magnetic_atom": 0}]}, "structure": {"cell": {"a": 4.854, "b": 5.043, "c": 8.322, "alpha": 82.46, "beta": 84.94, "gamma": 67.78}, "sites": [["Rb", "1a", 0, 0, 0], ["Mn", "1b", 0, 0, 0.5], ["Se", "2i", 0.386, 0.3731, 0.3059], ["O", "2i", 0.2424, 0.7792, 0.6785], ["O", "2i", 0.2353, 0.2335, 0.4655], ["O", "2i", 0.2858, 0.7175, 0.3228], ["O", "2i", 0.3139, 0.3173, 0.1305]], "relaxed_in": "r²SCAN", "starting_structure": "a calculated one from the Open Quantum Materials Database"}, "ground_state": {"method": "r²SCAN", "program": "dft", "energy_above_hull_meV_per_atom": 29}, "notes_on_the_results": {"notes": ["By their coarse meshes of k-points, the list's energies can be several meV off.", "Spins are opposed in all of the Mn–Mn pairs at 4.85 Å and in all at 5.04 Å. The spins form alternating (111) layers, 3.9 Å apart.", "This is the lowest state found from eight collinear starts. The list's distances and energies, per Mn, are from rougher runs with fewer k-points, on the structure relaxed from parallel spins. With the full k-points, and relaxed only where that promised a gain, this state lies 2.2 meV per Mn below parallel spins. Relaxing this order promised next to no gain, so its structure is the one to which the parallel start relaxed. The list leaves out further states, from 0.0 up.", "Without a U, the gap in r²SCAN of a compound with moments on an open d shell can be several times too narrow."]}}